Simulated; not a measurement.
{"formula": "Ag3Zn2F8", "space_group": "C2/m", "property": "relaxed structure and formation energy", "method": {"name": "r²SCAN", "program": "dft", "known_error": "On oxides and halides in our tests, it missed measured formation enthalpies by 0.07 eV per atom and volumes by 1% on average. Its competing phases and elements may have used one too. Put on one zero, their energies agreed within 0.13 meV per atom in nine of ten, but about one magnetic run in fifty ended in another state."}, "notes": ["The hull is built from a list of measured and predicted phases of these elements, in the same method. Most of those were relaxed by a learned potential and then loosely by DFT, which in a few left the potential's cell as it was.", "In our tests the cohesive energies of 22 transition metals missed by 0.4 eV per atom on average, and a compound carries its elements' errors in proportion.", "A label such as Ag1 counts that element's sites, in the structure's order.", "The formation energy is relative to fcc Ag, hcp Zn and F₂ molecules.", "Our list of phases has no other structure of this formula, so none was compared.", "r²SCAN can choose the wrong magnetic order, or give one to a crystal that really has none."], "caution": "Some of these results are doubtful; see the notes after them.", "structure": {"cell": {"a": 12.191, "b": 6.434, "c": 5.227, "beta": 113.53}, "sites": [["Ag", "2a", 0, 0, 0], ["Ag", "4h", 0, 0.2364, 0.5], ["Zn", "4i", 0.2628, 0, 0.9924], ["F", "4i", 0.1441, 0, 0.5921], ["F", "4i", 0.3774, 0, 0.3963], ["F", "8j", 0.1538, 0.2348, 0.0482]], "relaxed_in": "r²SCAN", "before_relaxation": {"source": "a calculated one from the Alexandria database", "space_group": "C2/m", "cell": {"a": 12.567, "b": 6.529, "c": 5.837, "beta": 117.53}, "sites": [["Ag", "2a", 0, 0, 0], ["Ag", "4h", 0, 0.235, 0.5], ["Zn", "4i", 0.2637, 0, 0.991], ["F", "4i", 0.1483, 0, 0.6044], ["F", "4i", 0.3744, 0, 0.3792], ["F", "8j", 0.1495, 0.2307, 0.0215]]}}, "values": {"formation_energy_eV_per_atom": -1.774, "energy_above_hull_meV_per_atom": 93, "cohesive_energy_eV_per_atom": 3.2, "band_gap_eV": 0.22, "gap_is_direct": false, "least_direct_gap_eV": 0.28, "density_g_per_cm3": 5.36, "volume_Å3_per_atom": 14.46, "magnetic_order": "ferromagnetic", "kind_of_order_is_decided_in_this_method": false, "net_moment_μB_per_formula_unit": 1.0, "dimensions_of_bonding": 3, "is_polar": false, "nearest_neighbours_Å": {"Zn–F": 2.01, "Ag–F": 2.18}, "neighbours": {"Ag1": "6 F (4 at 2.34 and 2 at 2.89 Å) and 4 Ag at 3.02 Å [2 more F at 3.26 Å]", "Ag2": "6 F (2 at 2.18, 2 at 2.23 and 2 at 2.73 Å) and 3 Ag (2 at 3.02 and 1 at 3.04 Å)", "Zn": "6 F (2 at 2.01, 2 at 2.04 and 2 at 2.11 Å) [ZnF₆ octahedron, angles 77 to 114°]", "F1": "1 Zn at 2.01 Å and 3 Ag (2 at 2.23 and 1 at 2.89 Å)", "F2": "1 Zn at 2.01 Å and 2 Ag at 2.18 Å", "F3": "2 Zn at 2.04 and 2.11 Å (103° apart) and 2 Ag at 2.34 and 2.73 Å"}, "shortest_distances_of_other_pairs_Å": {"Ag–Zn": 3.22, "Zn–Zn": 3.24}, "lowest_mixture_of_other_formulas": [{"formula": "AgZnF3", "space_group": "R-3c", "share_of_atoms": 0.769, "formation_energy_eV_per_atom": -2.028, "structure_is_by_analogy": true}, {"formula": "AgF2", "space_group": "Pbca", "share_of_atoms": 0.231, "formation_energy_eV_per_atom": -1.328, "structure_is_from": "the Materials Project"}], "energy_above_that_mixture_meV_per_atom": 93}, "notes_on_the_results": {"notes": ["DFT reaches this structure both by itself and after a learned potential has taken the relaxation's first steps. No distortion of lower symmetry was looked for, except any that an order of spins or orbitals brings, so the crystal may be unstable against one.", "Another state ties with parallel spins, which are shown by convention.", "Through its 6 F, Ag1 shares edges with 4 Ag and 2 Zn, and corners with 6 Zn. Through its 6 F, Ag2 shares edges with 4 Ag and 4 Zn. Through its 6 F, Zn shares edges with 5 Ag and 2 Zn, and corners with 3 Ag.", "The magnetic order is undecided, since the lowest states are too close to rank with confidence.", "The band gap is indirect, from the zone-boundary point k = (1, 0, −0.5) to a point near k = (1, 0.25, 0). Both edges of the gap belong to the minority spin. The least direct gap within one spin lies at a point near k = (0.97, 0.15, 0.01). Here k is in the reciprocal axes of the conventional cell.", "Without a U, the gap in r²SCAN of a compound with moments on an open d shell can be several times too narrow."]}, "run_times": {"relaxation_and_ground_state": ["The learned potential PET-MAD, first guess at the structure, which DFT may not use (13 atoms): 12 s on 4 vCPUs (Intel Xeon).", "r²SCAN single point, 3 runs (13 atoms): from 9 s (120 k-points, light settings) to 14 s (48 k-points, spin-polarised) on 4 vCPUs (AMD EPYC), summing to 33 s.", "r²SCAN single point, 24 runs (spin-polarised): from 7 s (13 atoms, 120 k-points, light settings) to 23 s (26 atoms, 108 k-points) on 16 vCPUs (AMD EPYC), summing to 5.5 min.", "r²SCAN relaxation, 5 runs (spin-polarised): from 10 s (13 atoms, 48 k-points, 2 steps) to 40 s (26 atoms, 48 k-points, 10 steps) on 16 vCPUs (AMD EPYC), summing to 1.9 min.", "r²SCAN single point with band energies, 3 runs (13 atoms, 216 k-points, spin-polarised): from 13 s (bands at 15 k-points) to 22 s (bands at 175 k-points) on 16 vCPUs (AMD EPYC), summing to 49 s.", "Together these used 2.2 vCPU-hours."]}}